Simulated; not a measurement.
{"formula": "NaTlCaF6", "space_group": "P4_2nm", "property": "band gap", "method": {"name": "HSE06, without phonons or spin–orbit coupling, but for the values that name the coupling", "program": "dft"}, "notes": ["The change that spin–orbit coupling makes to the gap is from HSE06 made self-consistent with it."], "structure": {"cell": {"a": 5.136, "c": 10.554}, "sites": [["Na", "2a", 0, 0, 0], ["Tl", "2a", 0, 0, 0.3342], ["Ca", "2a", 0, 0, 0.6674], ["F", "4c", 0.1887, 0.1887, 0.4948], ["F", "4c", 0.192, 0.192, 0.1757], ["F", "4c", 0.2014, 0.2014, 0.83]], "relaxed_in": "r²SCAN", "starting_structure": "a calculated one from the Alexandria database"}, "values": {"band_gap_eV": 5.71, "gap_type": "indirect", "valence_top_at": "R", "conduction_bottom_at": "Γ", "least_direct_gap_eV": 5.79, "least_direct_gap_at": "Γ", "band_gap_with_spin_orbit_eV": 5.68, "least_direct_gap_with_spin_orbit_eV": 5.78}, "ground_state": {"method": "r²SCAN", "program": "dft", "energy_above_hull_meV_per_atom": 40, "band_gap_eV": 4.4, "band_gap_with_spin_orbit_eV": 4.37, "magnetic_order": "none"}, "notes_on_the_results": {"notes": ["The remaining notes are on the crystal's structure and ground state.", "The crystal lies 40 meV per atom above another structure of this formula, one built by analogy with a form of NaCaLaF₆, in space group P3."], "on_the_method": {"known_error": "In our tests on ten ionic halides to which it gave 4 to 6 eV, HSE06 was 1.1 to 2.6 eV narrower than the measured band gap."}}, "run_times": {"this_property": ["HSE06 single point with band energies, 2 runs (18 atoms): 7 s (16 k-points, bands at 1 k-point) and 21 s (18 k-points, bands at 4 k-points) on 16 vCPUs.", "HSE06+SOC single point with band energies (18 atoms, 16 k-points, bands at 1 k-point): 3.7 min on 16 vCPUs (Intel Xeon).", "Together these used 66 vCPU-minutes."]}}